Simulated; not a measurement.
{"formula": "AgGa3Al3", "space_group": "P-1", "property": "plasma frequency and Fermi velocity", "method": {"name": "r²SCAN", "program": "The DFT code and BoltzTraP2 26.3.1", "known_error": "In our tests on 28 metals, its plasma frequencies missed the measured ones by 13% in the median and were mostly too high, most of all in the magnets Fe and FeSn, at 1.7 and 2.6 times the measured."}, "notes": ["BoltzTraP2 interpolated the bands from 10638 irreducible k-points. The sums over the Fermi surface are at 300 K, without spin–orbit coupling. The plasma frequency is Drude's, unscreened. All electrons are taken to have one mean free path λ, which isn't calculated. Correlations that make electrons heavier are left out."], "caution": "Some of these results are doubtful; see the notes after them.", "structure": {"cell": {"a": 5.031, "b": 7.631, "c": 7.447, "alpha": 60.75, "beta": 70.69, "gamma": 76.99}, "sites": [["Ag", "2i", 0.2273, 0.3077, 0.2979], ["Ga", "2i", 0.2395, 0.0262, 0.1462], ["Ga", "2i", 0.2592, 0.1821, 0.7139], ["Ga", "2i", 0.2618, 0.7356, 0.0042], ["Al", "2i", 0.2485, 0.4622, 0.8576], ["Al", "2i", 0.2529, 0.6023, 0.4273], ["Al", "2i", 0.257, 0.8883, 0.5757]], "relaxed_in": "r²SCAN", "starting_structure": "a calculated one from the Alexandria database"}, "values": {"plasma_frequency_eV": 7.84, "rms_fermi_velocity_1e5_m_per_s": 10.7, "resistivity_times_mean_free_path_1e-16_ohm_m2": 9.13, "lowest_plasma_frequency_eV": 7.47, "highest_plasma_frequency_eV": 8.13, "resistivity_times_mean_free_path_along_best_axis_1e-16_ohm_m2": 8.59, "resistivity_times_mean_free_path_along_worst_axis_1e-16_ohm_m2": 9.89}, "ground_state": {"method": "r²SCAN", "program": "dft", "energy_above_hull_meV_per_atom": 107, "magnetic_order": "none"}, "notes_on_the_results": {"notes": ["The plasma frequency is 8.13 eV at 19° from c, 7.90 at 23° from [1−10] and 7.47 at 20° from [110], with a root mean square of 7.84. On their own k-mesh, these sums have 0.34 states per eV and atom at the Fermi level.", "The resistivity times λ is 8.59 × 10⁻¹⁶ Ω m² at 18° from [10−1], 8.99 at 24° from [1−10] and 9.89 at 23° from [110], with a harmonic mean of 9.13.", "These figures aren't quite converged: between the two densest k-meshes that were used, the lowest, the middle and the highest plasma frequency differ by 0.32, 0.36 and 0.31 eV, and their root mean square by 4%."]}, "run_times": {"this_property": ["r²SCAN single point with band energies, 18 runs (14 atoms, 210 k-points): from 18 s (bands at 182 k-points) to 48 s (bands at 1,330 k-points) on 16 vCPUs (AMD EPYC), summing to 10 min.", "BoltzTraP2, band interpolation and Boltzmann transport, 3 runs (14 atoms, 9 bands): from 13 s (182 irreducible k-points) to 24 s (1,406 irreducible k-points) on 4 vCPUs (AMD EPYC), summing to 54 s.", "BoltzTraP2, band interpolation and Boltzmann transport, 2 runs (14 atoms, 9 bands): 42 s (3,748 irreducible k-points) and 4.2 min (10,638 irreducible k-points) on 32 vCPUs (AMD EPYC).", "Together these used 5.4 vCPU-hours."]}}